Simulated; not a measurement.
{"formula": "ZrCu2Cd", "space_group": "Fm-3m", "property": "Bader charges", "method": {"name": "r²SCAN, with Bader's analysis of the density", "program": "our DFT code", "known_error": "In our tests on over 100 crystals, our DFT code's and VASP's mean charges of an element differed by 0.01 e in the median, and by about 0.3 e at most, in perchlorates, where our DFT code's match a calculation with all the electrons."}, "notes": ["A Bader charge is not an oxidation state: in a salt it's usually smaller, and in an alloy it also counts how the atoms share the space.", "Our own script averages the atoms' charges, and gives any maximum of the density on a bond between two like atoms of a non-metal or metalloid to those atoms.", "Electrons between the atoms, as in an electride, count as an atom's unless the density has a maximum there."], "structure": {"cell": {"a": 6.351}, "sites": [["Zr", "4a", 0, 0, 0], ["Cu", "8c", 0.25, 0.25, 0.25], ["Cd", "4b", 0.5, 0.5, 0.5]], "relaxed_in": "r²SCAN", "starting_structure": "a calculated one from the Materials Project"}, "values": {"mean_charges_e": {"Zr": 1.49, "Cu": -0.64, "Cd": -0.21}, "mean_basin_volumes_Å3": {"Zr": 14.5, "Cu": 15.7, "Cd": 18.1}}, "ground_state": {"method": "r²SCAN", "program": "our DFT code", "energy_above_hull_meV_per_atom": 2, "magnetic_order": "none"}, "run_times": {"this_property": ["Our DFT code, r²SCAN single point with Bader charges (4 atoms, 15×15×15 k-mesh): 8 s on 4 vCPUs (AMD EPYC)."]}}